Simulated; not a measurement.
{"formula": "Yb5Ge4", "space_group": "Pnma", "property": "orbital make-up of the electronic states", "method": {"name": "r²SCAN, with Löwdin's projections of the states", "program": "our DFT code", "known_error": "In our tests on 61 crystals, our DFT code and VASP agreed within 0.05 eV on a centre and 1 point on a share nine times in ten, but another choice of orbitals often changes a share by 10 to 60% of itself, and typically moves a centre by 0.1 eV, or by 0.3 for an early metal's d and 0.7 for a metal's p."}, "notes": ["Our DFT code projects the states on free atoms' orbitals, made orthogonal by Löwdin's method, and our own script averages over energy, so counts and shares are approximate.", "A shell's centre is the mean energy of the middle 80% of its filled states, over all its element's atoms, and its marks are the means around their 10% and 90% points. Its count includes its share of the bonds, so a formally empty shell has one too.", "Energies are from the Fermi level, and states are counted down to −12 eV, or −17 for Yb 5d, Ge 4s and Ge 4p. A shell may have gaps between its marks, so its centre is a mean and needn't be a level. Weight in a distant band can pull a mark far out, and the centre too.", "Densities of states are of both spins, and are converged to about 5%, except beside narrow peaks and in dips. Those at the Fermi level are averaged over about 0.1 eV, so beside a steep edge they take in its tail.", "Most metals' empty p shells aren't projected on, so their neighbours' counts and shares take in part of that weight.", "The d shell of Yb is wide enough to take in part of the neighbours' states, so its weight in the filled states and at the Fermi level can be too high.", "These states are calculated without spin–orbit coupling, which would split Yb 4f.", "The remaining notes are on the crystal's structure and ground state.", "r²SCAN binds trivalent Yb too weakly, by about 0.6 eV for each Yb atom beyond its usual error, and divalent YbCl₂ by 0.4, in our tests against measurement. It also puts Yb's filled 4f levels too high, which narrows the gap of a compound of divalent Yb or closes it."], "caution": "The crystal's structure or ground state is in some doubt; see the notes after the results.", "values": {"filled_shells": {"Yb 5d": {"electrons_per_atom": 1.8, "centre_eV": -2.85, "lower_mark_eV": -8.4, "upper_mark_eV": -0.4}, "Yb 4f": {"electrons_per_atom": 13.6, "centre_eV": -0.71, "lower_mark_eV": -1.1, "upper_mark_eV": -0.3}, "Ge 4s": {"electrons_per_atom": 1.2, "centre_eV": -8.15, "lower_mark_eV": -9.7, "upper_mark_eV": -5.7}, "Ge 4p": {"electrons_per_atom": 3.0, "centre_eV": -1.96, "lower_mark_eV": -4.2, "upper_mark_eV": -0.5}}, "states_at_the_fermi_level_per_eV_per_atom": 2.23, "mean_states_per_eV_per_atom_in_ranges_from_the_fermi_level": {"−1.5 to 0 eV": 5.59, "−0.3 to 0 eV": 2.21, "0 to 0.3 eV": 0.74, "0 to 1.5 eV": 0.52}, "shares_at_the_fermi_level_percent": {"Yb 4f": 91, "Yb 5d": 5, "Ge 4p": 4}, "states_at_the_fermi_level_per_eV_per_atom_of_its_element": {"Yb 5d": 0.19, "Yb 4f": 3.65, "Ge 4s": 0.004, "Ge 4p": 0.2}}, "structure": {"cell": {"a": 7.382, "b": 14.943, "c": 7.818}, "sites": [["Yb", "4c", 0.1516, 0.25, 0.0104], ["Yb", "8d", 0.0225, 0.5957, 0.687], ["Yb", "8d", 0.1803, 0.6218, 0.1726], ["Ge", "4c", 0.0229, 0.25, 0.6069], ["Ge", "4c", 0.2657, 0.25, 0.3734], ["Ge", "8d", 0.1553, 0.0412, 0.9696]], "relaxed_in": "r²SCAN", "starting_structure": "a calculated one from the Materials Project"}, "ground_state": {"method": "r²SCAN", "program": "our DFT code", "energy_above_hull_meV_per_atom": 0, "magnetic_order": "ferromagnetic", "kind_of_order_is_decided_in_this_method": false}, "notes_on_the_results": {"notes": ["Within 1.5 eV of the Fermi level the density of states, per eV and atom and averaged over about 0.1 eV, is highest (15.05) at −0.80 eV. It stays above half of that from −0.97 to −0.63 eV. Unaveraged, it is under 0.002, as in a gap or a very light band, from about +0.30 to +0.55 eV.", "The remaining notes are on the crystal's structure and ground state.", "Learned potentials relaxed some other structures of this formula and put them higher, and DFT didn't calculate them, so one may still be lower.", "The magnetic order is undecided, since the lowest states are too close to rank with confidence. DFT often gives a metal weak moments that the real one lacks, so this one's may not be real.", "Spin–orbit coupling takes the ground state's density of states at the Fermi level from 2.23 to 3.73 per eV per atom. So large a change may come from a sharp peak, and is then unreliable.", "Spin–orbit coupling takes the ground state's largest spin moment from 0.36 to 0.24 μB."]}, "run_times": {"this_property": ["Our DFT code, r²SCAN single point with density of states, with its SCF unconverged (36 atoms, 75 k-points, 405-point k-mesh for the density of states, spin-polarised): 20 min on 16 vCPUs (Intel Xeon).", "Our DFT code, r²SCAN single point with density of states (36 atoms, 75 k-points, 405-point k-mesh for the density of states, spin-polarised): 61 min on 32 vCPUs (Intel Xeon).", "Together these used 38 vCPU-hours."]}}